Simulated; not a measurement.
{"material": "amorphous Al₇₁Hf₂₉ oxynitride with 6% N", "family": "amorphous high-κ oxides", "design": {"base": "Al", "second": "Hf", "second_percent": 29, "third": null, "third_percent": 0, "fourth": null, "fourth_percent": 0, "nitrogen": 6}, "nominal_atomic_percent": {"Al": 27.34, "Hf": 11.17, "N": 3.69, "O": 57.81}, "method": "One cell of this glass, which learned potentials quenched from the melt and DFT then relaxed. One cell's values scatter about the glass's. Springs kept the hot anions from pairing. So fast a quench leaves more disorder than a real glass has, and the composition may really crystallise or unmix. VASP then calculated the cells in r²SCAN+rVV10 at one k-point, without spin. A cell counts as relaxed if no force is over 0.15 eV/Å. A learned potential proposes how the ions follow a strain or a field, and directions in which it slides are pinned. That can leave one cell's modulus a fifth too high. The moduli are Voigt's averages, an upper bound. Neighbours are counted within 1.32 times the cation's usual distance to its three nearest anions, and their means are over the cations. The mean bond length averages each kind of bond's median. The formation energy is from the elements' crystals and molecules, whose runs had their own cutoff and k-meshes, with no correction. The electrons' responses are plain r²SCAN's. The spectrum is of independent electrons on a finer mesh, with the empty bands raised by HSE06's shift. Tauc's line is fitted where α is 30,000 to 200,000 per cm, and no gap is given where it ends well below the cells' lowest transitions. The index is at 633 nm, from ε∞ in a finite field, with that spectrum's dispersion.", "check_against_measurements": {"summary": "Against measurements on dense films and bulk glasses of oxides and oxynitrides, this method's mean error, and its root-mean-square error in a change, were: density 1% low and 5% (45 cases); Young's modulus 18% low and 21% (29 cases); index 1% high and 3% (34 cases); dielectric constant κ 3% low and 37% (76 cases); Tauc gap 13% low and 23% (31 cases, and 1 with no value). Over amorphous materials of all sorts, they were 1% high and 2% for 50 bond lengths, and 1% high and 13% for 53 coordination numbers. No formation energy or thermal conductivity was compared.", "properties": {"density": {"bar": "met", "least_change_taken_as_resolved": "12%"}, "Young's modulus": {"bar": "missed, with an error in a change of 21% (23% among films), against a bar of 11% and 64% for predicting no change", "least_change_taken_as_resolved": "26%"}, "refractive index": {"bar": "missed, with an error in a change of 4.1% among films, against a bar of 3.5% and 19% for predicting no change", "least_change_taken_as_resolved": "7%"}, "dielectric constant κ": {"bar": "missed, with an error in a change of 37% (45% among films), against a bar of 15% and 90% for predicting no change", "least_change_taken_as_resolved": "57%"}, "Tauc gap": {"bar": "missed, with an error in a change of 23%, against a bar of 9% and 39% for predicting no change", "least_change_taken_as_resolved": "26%"}, "mean bond length": {"bar": "missed, with an error in a change of 2.7% among films, against a bar of 2% and 22% for predicting no change", "least_change_taken_as_resolved": "4%"}, "mean coordination number": {"bar": "missed, with an error in a change of 13% (15% among films), against a bar of 10% and 69% for predicting no change", "least_change_taken_as_resolved": "17%"}}}, "atoms_in_the_cell": {"Al": 26, "Hf": 11, "N": 4, "O": 55}, "density_g_per_cm3": 5.377, "youngs_modulus_gpa": 131.222, "mean_coordination": 5.0, "mean_bond_length_angstrom": 1.927, "formation_energy_ev_per_atom": -3.209, "static_dielectric_constant": 12.458, "refractive_index": 1.844, "tauc_gap_ev": 5.44, "bulk_modulus_gpa": 120.296, "shear_modulus_gpa": 49.773, "electronic_dielectric_constant": 3.324, "hse06_gap_between_levels_at_gamma_ev": 4.507, "failures": [], "structure_from_the_learned_potential": {"cubic_cell_side_angstrom": 10.378, "positions_angstrom": {"Al": [[1.894, 3.385, 7.38], [8.881, 0.013, 5.407], [9.916, 4.221, 2.432], [0.394, 7.184, 2.177], [0.54, 1.738, 0.344], [6.236, 6.898, 9.716], [9.61, 8.374, 7.965], [6.794, 3.807, 1.696], [8.192, 9.597, 2.902], [2.78, 0.583, 10.263], [4.36, 2.893, 6.423], [8.952, 9.969, 0.436], [5.634, 9.527, 1.032], [9.2, 6.998, 10.347], [9.469, 1.31, 8.034], [4.45, 5.546, 4.967], [1.569, 6.08, 9.514], [7.77, 1.873, 9.818], [9.378, 7.471, 5.216], [7.787, 5.073, 5.421], [1.603, 4.729, 4.081], [0.4, 5.673, 6.988], [2.271, 3.586, 1.035], [4.03, 5.635, 8.114], [6.899, 2.123, 4.258], [4.479, 4.817, 0.526]], "Hf": [[2.378, 7.952, 4.897], [6.309, 0.769, 7.25], [5.484, 9.825, 4.315], [3.642, 8.899, 8.367], [7.013, 4.32, 8.479], [7.11, 6.608, 2.681], [4.064, 2.589, 3.1], [9.781, 2.984, 5.565], [1.665, 0.304, 6.609], [6.223, 7.52, 6.408], [1.156, 10.359, 3.12]], "N": [[9.44, 1.093, 9.913], [1.427, 8.343, 3.084], [7.913, 3.38, 4.893], [5.32, 5.32, 9.368]], "O": [[2.304, 8.686, 6.861], [8.253, 4.673, 2.119], [9.043, 8.631, 9.653], [6.813, 9.5, 6.0], [2.581, 3.938, 2.818], [4.228, 9.876, 10.272], [1.308, 4.3, 5.865], [5.847, 2.788, 7.426], [3.008, 6.929, 8.832], [5.731, 7.935, 8.332], [7.358, 10.07, 1.221], [9.668, 10.134, 2.072], [6.039, 7.759, 0.851], [4.966, 10.243, 2.497], [8.475, 7.735, 6.741], [8.46, 6.323, 4.307], [6.831, 8.486, 3.376], [5.731, 5.243, 1.779], [4.386, 3.779, 4.876], [8.901, 7.412, 1.763], [4.584, 10.228, 7.261], [0.405, 3.316, 1.162], [0.178, 3.378, 3.815], [0.5, 6.663, 0.45], [6.167, 2.59, 2.749], [4.554, 8.254, 5.024], [2.679, 1.308, 2.984], [0.619, 6.971, 5.676], [1.179, 4.738, 8.366], [2.889, 6.024, 4.361], [6.913, 3.217, 0.081], [9.254, 8.992, 4.393], [1.433, 0.314, 1.011], [6.873, 0.569, 9.085], [2.716, 5.133, 0.285], [2.357, 10.04, 4.838], [0.175, 6.939, 8.345], [8.401, 2.88, 8.447], [5.41, 1.433, 5.094], [2.144, 2.286, 10.075], [2.235, 10.344, 8.697], [7.86, 6.085, 9.64], [7.684, 0.552, 4.015], [4.466, 6.336, 6.568], [3.535, 4.067, 7.543], [4.135, 3.157, 1.111], [0.068, 0.901, 4.993], [0.485, 2.164, 7.363], [6.091, 6.022, 4.478], [6.89, 5.565, 6.909], [10.08, 9.965, 7.323], [8.338, 1.212, 6.596], [0.484, 5.627, 2.951], [2.84, 1.968, 6.56], [9.306, 4.853, 6.472]]}}, "structure_relaxed_by_dft": {"cubic_cell_side_angstrom": 10.361, "positions_angstrom": {"Al": [[1.897, 3.371, 7.366], [8.818, 10.344, 5.426], [9.888, 4.213, 2.433], [0.401, 7.17, 2.181], [0.535, 1.728, 0.358], [6.227, 6.89, 9.696], [9.594, 8.35, 7.956], [6.775, 3.813, 1.69], [8.177, 9.578, 2.902], [2.783, 0.582, 10.248], [4.361, 2.877, 6.393], [8.939, 9.939, 0.442], [5.625, 9.52, 1.033], [9.189, 6.977, 10.338], [9.446, 1.317, 8.033], [4.44, 5.536, 4.949], [1.563, 6.07, 9.495], [7.748, 1.87, 9.816], [9.38, 7.455, 5.197], [7.79, 5.065, 5.42], [1.598, 4.714, 4.069], [0.394, 5.647, 6.983], [2.265, 3.577, 1.029], [4.024, 5.627, 8.086], [6.889, 2.129, 4.246], [4.469, 4.808, 0.512]], "Hf": [[2.394, 7.933, 4.906], [6.302, 0.78, 7.241], [5.48, 9.831, 4.312], [3.647, 8.88, 8.351], [7.022, 4.323, 8.456], [7.078, 6.604, 2.676], [4.064, 2.585, 3.08], [9.771, 2.95, 5.548], [1.654, 0.304, 6.605], [6.221, 7.516, 6.378], [1.142, 10.343, 3.128]], "N": [[9.419, 1.083, 9.908], [1.448, 8.324, 3.086], [7.913, 3.379, 4.88], [5.318, 5.311, 9.339]], "O": [[2.293, 8.67, 6.862], [8.232, 4.681, 2.111], [9.028, 8.607, 9.641], [6.859, 9.505, 5.979], [2.583, 3.941, 2.801], [4.228, 9.86, 10.248], [1.289, 4.275, 5.848], [5.834, 2.788, 7.42], [3.004, 6.92, 8.811], [5.728, 7.918, 8.307], [7.349, 10.043, 1.23], [9.652, 10.134, 2.079], [6.025, 7.748, 0.855], [4.963, 10.266, 2.493], [8.471, 7.712, 6.725], [8.437, 6.318, 4.308], [6.812, 8.481, 3.381], [5.703, 5.239, 1.776], [4.376, 3.775, 4.853], [8.887, 7.41, 1.77], [4.598, 10.169, 7.193], [0.397, 3.317, 1.157], [0.187, 3.35, 3.795], [0.508, 6.652, 0.458], [6.161, 2.593, 2.742], [4.559, 8.245, 5.006], [2.657, 1.319, 2.996], [0.628, 6.945, 5.677], [1.187, 4.721, 8.35], [2.876, 6.007, 4.353], [6.897, 3.227, 0.076], [9.236, 8.976, 4.381], [1.441, 0.3, 1.014], [6.839, 0.577, 9.082], [2.711, 5.123, 0.271], [2.342, 10.018, 4.835], [0.174, 6.914, 8.339], [8.392, 2.868, 8.443], [5.408, 1.455, 5.105], [2.138, 2.277, 10.062], [2.248, 10.339, 8.675], [7.851, 6.074, 9.62], [7.655, 0.552, 4.007], [4.45, 6.34, 6.544], [3.536, 4.064, 7.504], [4.13, 3.145, 1.094], [0.04, 0.885, 4.993], [0.489, 2.152, 7.357], [6.064, 6.025, 4.451], [6.863, 5.568, 6.88], [10.044, 9.947, 7.322], [8.317, 1.225, 6.592], [0.466, 5.618, 2.962], [2.84, 1.957, 6.546], [9.277, 4.827, 6.493]]}}, "run_times": ["melt and quench on the learned potential PET-MAD-S 1.6 (with VASP's single points, to correct its pressure), 6 runs (96 to 104 atoms): 6,558 to 10,088 s each on 4 vCPUs (AMD EPYC).", "r²SCAN+rVV10 relaxation in VASP, 6 runs (96 to 104 atoms): 279 to 640 s each on 16 vCPUs (AMD EPYC, Intel Xeon).", "r²SCAN response to a field in VASP, 4 runs (96 to 101 atoms): 527 to 1,428 s each on 16 vCPUs (AMD EPYC, Intel Xeon).", "r²SCAN+rVV10 force constants in VASP, 4 runs (96 to 101 atoms): 457 to 992 s each on 16 vCPUs (AMD EPYC, Intel Xeon).", "r²SCAN+rVV10 elastic constants in VASP, 6 runs (96 to 104 atoms): 709 to 1,191 s each on 16 vCPUs (AMD EPYC).", "HSE06 levels in VASP, 4 runs (96 to 101 atoms): 115 to 229 s each on 16 vCPUs (AMD EPYC, Intel Xeon).", "r²SCAN optical spectrum in VASP, 4 runs (96 to 101 atoms): 406 to 603 s each on 16 vCPUs (AMD EPYC, Intel Xeon)."]}